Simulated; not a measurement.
{"formula": "In2O3", "space_group": "Ia-3", "property": "a dopant's or impurity's charge states, levels and formation energy", "of": {"defect": "Si on O's site"}, "series": ["Guests on O's site in In2O3 (Ia-3)", "Si on O's site in different crystals"], "results": {"r²SCAN": {"method": {"name": "r²SCAN supercell at one k-point, searched from several starting structures in PBEsol, corrected for its size, and set against HSE06's band edges, with the energies of the states that are stable or nearly so from a larger supercell of 160 atoms", "program": "VASP 6.6.1 for the supercells and the alignment of the band edges, and our DFT code for the host's permittivities, gap in HSE06 and competing phases, with our own scripts for the search, the relaxations and the size correction", "known_error": "As it's run here, against 16 measured levels of s and p elements on a site (12 in Si or Ge), this method was 0.09 eV off on average, or 7% of the gap (34% at worst), where guessing mid-gap is 31% off. That passed our mark. It gave no value for 2 more. The tests of the method as it's run here weren't blind: the calculation, and our rules for which values count, were refined after results on those cases had been seen, though nothing was fitted to them. Formation energies were checked only for 8 interstitial 3d metals in Si, and were 0.43 eV (16%) from measured ones on average, and mostly too low.", "formation_energies": "They are VASP's, all lowered by 0.43 eV, which is our DFT code's difference from it on single points at a charge of +6, each with its own elements. That is because VASP's PAW files here are lighter. The codes' difference can change with the guest's valence and bonds, so at another charge most of that shift may not apply."}, "values": {"host_band_gap_in_HSE06_eV": 2.6, "stable_charges": [6, 4, 3], "further_charges_may_be_stable": true, "transition_levels": [{"charges": "+6/+4", "above_valence_band_eV": 1.75, "below_conduction_band_eV": 0.86}, {"charges": "+4/+3", "above_valence_band_eV": null, "below_conduction_band_eV": null}], "formation_energy_with_fermi_level_at_valence_band_top_eV": {"+6": -9.21, "+5": -7.43, "+4": -5.72, "+3": null}, "formation_energy_with_fermi_level_in_mid_gap_eV": -1.4, "growth_for_these_energies": {"favours_the_defect": "most", "chemical_potentials_from_elements_at_0_K_eV": {"Si": -3.03, "O": -3.07}, "in_equilibrium_with": ["solid InO from Alexandria", "solid In₂Si₂O₇ from the Materials Project"]}}, "bader_charges": {"method": "Bader's partition of r²SCAN's density in our DFT code, on VASP's structures and spins, in units of e. They are usually much smaller than formal charges.", "by_the_cell's_charge": {"+6": {"guest": 3.3, "atom_that_it_replaces": -1.3, "nearest_neighbours": [{"element": "O", "count": 4, "mean_charge": -1.51, "in_the_perfect_crystal": -1.3}]}, "+4": {"guest": 3.29, "atom_that_it_replaces": -1.3, "nearest_neighbours": [{"element": "O", "count": 4, "mean_charge": -1.54, "in_the_perfect_crystal": -1.3}]}}}, "second_code": {"method": "Our DFT code repeated the stable states in r²SCAN as single points on VASP's structures and spins, with its own PAW files and its own energies of the elements. It then searched each for a lower electronic state, with the spin free and the atoms held. The structures, the band edges, any change in a larger supercell and any hydrogen-like estimate are taken from the first calculation, so those aren't checked.", "levels_above_valence_band": {"(+6/+4)": {"VASP_eV": 1.75, "dft_eV": 1.77, "difference_as_percent_of_the_gap": 1.0}}, "formation_energy_from_the_elements_in_mid_gap": {"dft_eV": -1.36, "difference_as_percent": -46.1}, "search_by_charge": {"+6": "It found no state more than 0.05 eV lower.", "+4": "It found no state more than 0.05 eV lower."}}}, "HSE06": {"method": {"name": "HSE06 supercell at one k-point, with the atoms relaxed from where r²SCAN left them after a search in PBEsol, and corrected for its size, with r²SCAN's changes of energy in a larger supercell of 160 atoms", "program": "Our DFT code, after the semilocal runs in VASP 6.6.1, with our own scripts for the search, the relaxations and the size correction", "known_error": "As it's run here, against 18 measured levels of s and p elements on a site (13 in Si or Ge), this method was 0.08 eV off on average, or 9% of the gap (36% at worst), and mostly too high, where guessing mid-gap is 32% off. That passed our mark. The tests of the method as it's run here weren't blind: the calculation, and our rules for which values count, were refined after results on those cases had been seen, though nothing was fitted to them."}, "values": {"host_band_gap_eV": 2.61, "stable_charges": null, "transition_levels": [{"charges": "+6/+5", "above_valence_band_eV": 1.72, "below_conduction_band_eV": 0.88, "doubt": "One of its states may have a widely spread carrier, so it is less sure"}, {"charges": "+5/+4", "above_valence_band_eV": 1.82, "below_conduction_band_eV": 0.79, "doubt": "One of its states may have a widely spread carrier, so it is less sure"}, {"charges": "+4/+3", "above_valence_band_eV": null, "below_conduction_band_eV": null}, {"charges": "+3/+2", "above_valence_band_eV": null, "below_conduction_band_eV": null}, {"charges": "+2/+1", "above_valence_band_eV": null, "below_conduction_band_eV": null}, {"charges": "+1/0", "above_valence_band_eV": null, "below_conduction_band_eV": null}]}}, "DD-RSH-CAM": {"method": {"name": "DD-RSH-CAM supercell at one k-point, with the atoms relaxed from where r²SCAN left them after a search in PBEsol, and corrected for its size, with r²SCAN's changes of energy in a larger supercell of 160 atoms", "program": "Our DFT code, after the semilocal runs in VASP 6.6.1, with our own scripts for the search, the relaxations and the size correction", "known_error": "As it's run here, against 16 measured levels of s and p elements on a site (13 in Si or Ge), this method was 0.10 eV off on average, or 10% of the gap (42% at worst), and mostly too high, where guessing mid-gap is 31% off. That passed our mark. It gave no value for 2 more. The tests of the method as it's run here weren't blind: the calculation, and our rules for which values count, were refined after results on those cases had been seen, though nothing was fitted to them."}, "values": {"host_band_gap_eV": 3.68, "stable_charges": null, "transition_levels": [{"charges": "+6/+4", "above_valence_band_eV": null, "below_conduction_band_eV": null}, {"charges": "+4/+3", "above_valence_band_eV": null, "below_conduction_band_eV": null}, {"charges": "+3/+2", "above_valence_band_eV": null, "below_conduction_band_eV": null}, {"charges": "+2/+1", "above_valence_band_eV": null, "below_conduction_band_eV": null}, {"charges": "+1/0", "above_valence_band_eV": null, "below_conduction_band_eV": null}]}}}, "formation_energy_from_the_elements_in_mid_gap": {"about": "The guest comes from its element at 0 K, and any atom that it replaces returns to its own, so no compound limits their chemical potentials. The Fermi level is in the middle of HSE06's gap, and each method has its own lowest charge there. The elements have r²SCAN's structures and magnetic orders in each method, but for weak moments and moves worth under 0.05 eV, and any change that r²SCAN found in a larger supercell is added in each. Unless it's noted otherwise, the r²SCAN and rev-vdW-DF2 values are VASP's, shifted by our DFT code's difference from it on single points in r²SCAN. The HSE06 value comes from the same code and supercells as its levels, with no dispersion forces. The rev-vdW-DF2 value comes from single points in VASP on r²SCAN's structures and spins, at each charge within 0.5 eV of the lowest in r²SCAN. HSE06's and rev-vdW-DF2's formation energies haven't been checked against measurements. The shift of VASP's values is 0.43 eV downwards.", "r²SCAN": {"program": "VASP, shifted towards our DFT code", "charge": 6, "energy_eV": -1.36}, "HSE06": {"no_value": "It isn't settled in this method."}, "rev-vdW-DF2": {"program": "VASP, shifted towards our DFT code", "charge": 6, "energy_eV": -1.16}, "agreement": {"on_the_sign": "they agree", "spread_eV": 0.2, "spread_as_percent_of_the_mean_size": 16}}, "explaining_quantities": {"about": "These are for the first supercell, and the charges that came out stable, except those whose energy is only an estimate. Each functional relaxes from the last one's structure, and stops once it's predicted to gain under 8 meV more (16 in r²SCAN, after its first step), so distances may be a few hundredths of an Å off its own minimum, or still the last one's. One k-point can split bonds that should be equal, by as much as 6% for a soft centre in a narrow gap, and so a splitting of that size doesn't show a real distortion. A guest's move off its site may be false too. Orbitals are Kohn–Sham ones at the supercell's one k-point, which misses the band edges, and count from that functional's own valence-band top with no correction for the cell's charge, so they aren't transition levels. The nearest atoms needn't all be bonded.", "host_band_edges_on_r²SCAN's_structure_with_the_mean_potentials_aligned": {"r²SCAN": {"valence_band_top_eV": 0.0, "conduction_band_bottom_eV": 1.66}, "HSE06": {"valence_band_top_eV": -0.75, "conduction_band_bottom_eV": 1.85}}, "host_static_permittivity_in_r²SCAN_principal_values": [10.5, 10.5, 10.5], "r²SCAN": {"moments_and_shares": "within VASP's atomic spheres", "nearest_atoms_of_the_replaced_atom_Å": {"In": [2.14, 2.18, 2.21, 2.23]}, "by_charge": {"+6": {"nearest_atoms_Å": {"O": [1.65, 1.66, 1.66]}, "guest_off_its_site_Å": 1.96, "largest_move_of_a_host_atom_Å": 1.68, "the_cell's_moment_μB": 0, "highest_filled_orbital": {"eV": -0.03, "percent_on_the_guest": 0}, "lowest_empty_orbital": {"eV": 2.11, "percent_on_the_guest": 0}}, "+4": {"nearest_atoms_Å": {"O": [1.64, 1.66]}, "guest_off_its_site_Å": 2.66, "largest_move_of_a_host_atom_Å": 0.67, "the_cell's_moment_μB": 0, "highest_filled_orbital": {"eV": 1.45, "percent_on_the_guest": 0}, "lowest_empty_orbital": {"eV": 2.7, "percent_on_the_guest": 0}}}}, "HSE06": {"moments_and_shares": "Hirshfeld's and Voronoi's, in our DFT code", "nearest_atoms_of_the_replaced_atom_Å": {"In": [2.14, 2.18, 2.21, 2.23]}, "by_charge": {"+6": {"is_settled": false, "nearest_atoms_Å": {"O": [1.64, 1.65, 1.65]}, "guest_off_its_site_Å": 1.95, "largest_move_of_a_host_atom_Å": 1.64, "the_cell's_moment_μB": 0, "highest_filled_orbital": {"eV": -0.04, "percent_on_the_guest": 0}, "lowest_empty_orbital": {"eV": 3.12, "percent_on_the_guest": 1}}, "+5": {"is_settled": false, "nearest_atoms_Å": {"O": [1.64, 1.65, 1.65]}, "guest_off_its_site_Å": 1.96, "largest_move_of_a_host_atom_Å": 1.64, "the_cell's_moment_μB": 1, "moment_on_the_guest_μB": 0.01, "highest_filled_orbital": {"eV": 2.83, "percent_on_the_guest": 1}, "lowest_empty_orbital": {"eV": 3.11, "percent_on_the_guest": 1}}, "+4": {"is_settled": false, "nearest_atoms_Å": {"O": [1.64, 1.65]}, "guest_off_its_site_Å": 2.67, "largest_move_of_a_host_atom_Å": 0.67, "the_cell's_moment_μB": 0, "highest_filled_orbital": {"eV": 2.07, "percent_on_the_guest": 1}, "lowest_empty_orbital": {"eV": 3.68, "percent_on_the_guest": 0}}}}, "DD-RSH-CAM": {"moments_and_shares": "Hirshfeld's and Voronoi's, in our DFT code", "nearest_atoms_of_the_replaced_atom_Å": {"In": [2.14, 2.18, 2.21, 2.22]}, "by_charge": {"+6": {"is_settled": false, "nearest_atoms_Å": {"O": [1.64, 1.64]}, "guest_off_its_site_Å": 1.96, "largest_move_of_a_host_atom_Å": 1.61, "the_cell's_moment_μB": 0, "highest_filled_orbital": {"eV": -0.04, "percent_on_the_guest": 0}, "lowest_empty_orbital": {"eV": 4.22, "percent_on_the_guest": 1}}, "+4": {"is_settled": false, "guest_off_its_site_Å": 2.68, "largest_move_of_a_host_atom_Å": 0.69, "the_cell's_moment_μB": 0, "highest_filled_orbital": {"eV": 2.59, "percent_on_the_guest": 1}, "lowest_empty_orbital": {"eV": 4.82, "percent_on_the_guest": 0}}}}}, "structure": {"host": {"relaxed_in": "r²SCAN", "relaxed_by": "our DFT code", "cell": {"a": 10.157}, "sites": [["In", "8a", 0, 0, 0], ["In", "24d", 0.2839, 0, 0.25], ["O", "48e", 0.0954, 0.1401, 0.6322]], "starting_structure": "a measured one from the Crystallography Open Database"}, "defect_in_r²SCAN": {"supercell_vectors_Å": [[0.0, 0.0, -10.157], [0.0, 10.157, 0.0], [10.157, 0.0, 0.0]], "the_16_nearest_atoms_from_the_guest_by_charge_Å": {"+6": [["O", -0.5, -1.33, 0.8], ["O", -0.11, 1.42, 0.82], ["O", -0.9, 0.34, -1.35], ["O", 1.55, -0.06, -0.6], ["In", -2.08, 1.89, -0.39], ["In", 1.65, -2.09, -1.2], ["O", -0.36, -2.52, -1.73], ["In", 0.51, 1.73, -2.61], ["In", 0.6, 1.49, 2.77], ["O", -3.15, 0.34, 0.58], ["In", -2.2, -0.94, 2.18], ["O", 2.19, -2.54, 0.81], ["In", -1.6, -1.07, -2.92], ["O", -0.69, -0.1, 3.44], ["In", 3.28, 1.33, -0.4], ["O", -0.74, 3.16, -1.58]], "+4": [["O", -0.92, -0.97, 0.91], ["O", 1.01, -0.94, -0.86], ["O", -0.88, 0.97, -0.99], ["O", 0.87, 0.98, 1.02], ["O", 1.7, 1.71, -1.46], ["In", 0.09, -2.83, 0.0], ["In", 0.34, 2.81, -0.26], ["In", -0.25, 0.35, 2.81], ["In", -2.81, 0.56, 0.24], ["In", 0.45, 0.43, -2.81], ["In", 2.87, 0.43, -0.12], ["O", -3.42, -0.99, -1.25], ["O", -1.13, -0.58, -3.67], ["O", -1.49, -3.37, -1.34], ["O", 3.56, -1.04, 1.29], ["O", 1.33, -0.61, 3.69]]}}}, "notes": {"on all the methods": ["Charges from +6 to −2 were calculated, in a supercell of 80 atoms whose images lie 10.2 Å apart. There, at one mean-value k-point, away from Γ, VASP relaxed 128 defect structures with PBEsol, and then, with r²SCAN, the best at each charge that the defect held. A relaxation stops, often at its first step in the second functional, once it is predicted to gain under 4 meV more in the first or 8 meV in the second (16 after its first step), and that gain is counted. One that runs out of steps may have up to 50 meV left. The size correction (after Kumagai and Oba) uses a static permittivity of 10.5. Of the structures in PBEsol, 36 began from random distortions, at charges of +6, +5 and +4. Where PBEsol left other forms near the best there, the lowest few were relaxed in r²SCAN too. Last, two in PBEsol began from the best structure of a nearby charge. That stage, with its finds carried to nearby charges, lowered the first supercell's own state by 0.57 eV at +6 and 0.55 eV at +5.", "Only the nearest neighbours are listed, so longer bonds may be left out.", "Every value leaves out spin–orbit coupling, which in r²SCAN hardly changes the host's gap.", "The host was relaxed with its symmetry kept. On a coarser k-mesh that both codes took, VASP's gap with the supercell's PAW files differs from our DFT code's in HSE06 by +0.003 eV (+0.1%), and in DD-RSH-CAM by −0.003 eV (−0.1%).", "DD-RSH-CAM's share of exact exchange comes from the electronic permittivity in r²SCAN, and wasn't made self-consistent. Fitted to the screening in the random-phase approximation on r²SCAN's bands, its inverse range is 1.40 Å⁻¹.", "The search can still miss a lower structure. In 91 settled defects of a random sample, twelve further random starting structures at each charge that they held lowered the least energy at some Fermi level by over 0.1 eV in 11, in r²SCAN's first supercell. The median of those falls was 0.4 eV (17% of the gap), and the largest 1.9 eV. Counting unstable charges too, 27 of 424 states fell by over 0.1 eV. This record's values include no such further random structures.", "To scale any error here, 0.1 eV is 3.8% of this crystal's gap in HSE06. The tests and other runs of ours that the methods' notes cite mostly used earlier builds of the programs."], "on r²SCAN": ["Aligned by the mean electrostatic potential, HSE06's valence-band top lies 0.75 eV below r²SCAN's, and its conduction-band bottom 0.19 eV above r²SCAN's, whose gap is 1.66 eV with the supercell's settings. Unless it is said below, a deep level stays put while those edges move, so its depth changes by that edge's shift.", "With r²SCAN, VASP also relaxed the states that are stable or nearly so in a larger supercell, of 160 atoms whose images lie 14.4 Å apart, and corrected them likewise. That changed their energies by +0.03 eV at +6, +0.11 eV at +5 and +0.17 eV at +4. The results include those changes, while the structures and the relaxation that follows a capture are the first cell's. Any other charge takes the change of the nearest one that was repeated. Counting from the valence-band top, the first cell alone gave (+6/+4) at 1.68 eV; (+4/+3) not settled; (+3/+2) not settled; (+2/+1) not settled; (+1/0) not settled.", "The level (+6/+4) takes more than one electron at once, but there the charge +5 lies 0.04 eV higher, so near that a negative U isn't shown. The level (+4/+3) isn't settled: at a charge of +3, no state was found that holds its electron, but with a calculated band mass of 0.21 free-electron masses that would be bound too tightly for a hydrogen-like model. It isn't known whether the defect can turn negative.", "The following capture's numbers are only for information, and aren't settled, since a carrier has a wide orbital, which so small a cell confines. At a charge of +4 the defect can capture a hole from the valence-band top, which frees 1.71 eV. The atoms then rearrange, by 19.8 amu^½ Å in mass-weighted distance. An atom moves by 1.5 Å or more, even to the nearest copy of the final structure. Any error in HSE06's gap passes into these energies. So this capture's relaxation probably includes a step from one well to another, which one pair of parabolas doesn't describe, and no phonon energy, Huang–Rhys factor, barrier or width is given. This capture is at the level (+5/+4), 1.71 eV above the valence-band top and 0.90 eV below the conduction-band bottom. That isn't among the levels above, since the state at a charge of +5 misses being stable by 0.04 eV where it comes nearest.", "At a charge of +6 at least one starting structure didn't settle, or moved atoms too far out for this cell, and is left out. At a charge of +6 the correction for the cell's size is 5.6 eV. It takes the charge as a point, and hasn't been tested here at so high a charge, so what rests on that state is less sure than usual.", "These further numbers aren't settled. States at a charge of +3, +2, +1 and 0 aren't counted, since some of the charge is in a band. If they are counted, then by r²SCAN's own states, at +6, +5, +4, +3, +2, +1, 0, −1 and −2, (+4/+3) lies 0.07 eV inside the conduction band, (+3/+2) lies 0.32 eV inside the conduction band, (+1/0) lies 0.75 eV inside the conduction band and (+2/+1) lies 1.35 eV inside the conduction band. A carrier in a wide orbital is counted from its band edge there, and moves with it from r²SCAN to HSE06. The energy of so spread an electron depends on the cell. At its one k-point, the perfect crystal's lowest empty level lies 0.92 eV above the conduction-band bottom.", "Whether a charge more negative than +3 is stable isn't known, since that turns on an energy that this method can't give.", "These numbers aren't settled, and are only for information. With the Fermi level at the valence-band top, the formation energy came out at −3.36 eV or less at a charge of +3, −0.99 eV or less at +2, 1.52 eV or less at +1, 4.10 eV or less at 0 and 15.23 eV at −2. A bound isn't a run's energy, but that of the next charge with a weakly bound carrier added.", "O₂ is taken as no richer than at 1000 K and 1 bar, and all else is at 0 K. With the Fermi level less than 1.54 eV above the valence-band top its energy is below zero, so it would form until it had pushed the Fermi level back.", "The size correction reaches 5.6 eV in the first supercell, so the energy at a charge of +6, +5 and +4 is less sure. HSE06 often makes so wide a gap too narrow, by a few tenths of an eV or, in the widest, by over 2 eV, so levels may lie further from one edge or both than is given, and one just inside the true gap may be missed. The edges' error also passes into the formation energies of charged states, and of those with a shallow or localised carrier.", "The chemical potentials rest on energies at 0 K in r²SCAN, by our DFT code, of the elements, the host and any competing phases, each relaxed within its symmetry and searched for lower magnetic states in small cells. Those phases were picked from lists of known and predicted crystals by earlier calculations and learned potentials' estimates, so one may have been missed. Unmeasured cells that seem to be only the host with a little of the guest weren't counted.", "The potentials depend on a compound of which our lists have no measured structure. If it isn't really so stable, the defect would usually cost less.", "Between the charges +6 and +4 this Si's Bader charge changes by only 0.01 e, so the carriers that make that difference probably lie mostly on the host's atoms.", "At a charge of +4 and +6 it has moved so far that it is really an interstitial beside a vacancy."], "on HSE06": ["Our DFT code then relaxed the perfect cell and five of the defect's structures in HSE06, on the same lattice. The perfect cell's atoms hardly moved. The valence-band top and the gap of 2.61 eV are HSE06's by our DFT code for the crystal's own cell, whose atoms were relaxed likewise, but on a k-mesh and with its symmetry kept. That hardly changed the gap.", "At each structure's end our DFT code searched for a lower electronic state, with the net spin free. The atoms were held in that search, so it can miss a state that is lower only once they have moved. For the states that count it found none more than 0.03 eV lower.", "With r²SCAN, VASP also relaxed the states that are stable or nearly so in a larger supercell, of 160 atoms whose images lie 14.4 Å apart, and corrected them likewise. That changed their energies by +0.03 eV at +6, +0.11 eV at +5 and +0.17 eV at +4. HSE06 wasn't run in that cell, and its energies at those charges are given the same changes. Any other charge takes the change of the nearest one that was repeated.", "As the Fermi level rises through the gap, the defect's charge seems to go from +6 to +5, then +4, then +3, then +2, then +1, then 0. (+6/+5) lies 1.72 eV above the valence-band top and 0.88 eV below the conduction-band bottom. (+5/+4) lies 1.82 eV above the valence-band top and 0.79 eV below the conduction-band bottom. (+4/+3) isn't settled: at a charge of +3, no state was found that holds its electron, but with a calculated band mass of 0.21 free-electron masses that would be bound too tightly for a hydrogen-like model. (+3/+2) isn't settled: at a charge of +3, no state was found that holds its electron, but with a calculated band mass of 0.21 free-electron masses that would be bound too tightly for a hydrogen-like model. (+2/+1) isn't settled: at a charge of +2, a further electron may well be held like the one before it, but this method can't show by how much. (+1/0) isn't settled: at a charge of +1, a further electron may well be held like the one before it, but this method can't show by how much. It isn't known whether the defect can turn negative.", "Counting from the valence-band top, the study from r²SCAN's energies, in the same gap, has (+6/+4) at 1.75 eV; (+4/+3) not settled; (+3/+2) not settled; (+2/+1) not settled; (+1/0) not settled. Not all of that study's levels are settled.", "In HSE06 some of the charge is in a band at a charge of +3, so that state is left out.", "The defect's own relaxation in HSE06 gained 0.06 eV at +6, 0.05 eV at +5, 0.03 eV at +4 and 0.03 eV at −2. At a charge of +5 a carrier has a wide orbital, which in so small a cell gains up to 0.12 eV too much by exchange with itself, so it may be bound that much less.", "The following capture's numbers are only for information, and aren't settled, since a carrier has a wide orbital, which so small a cell confines. At a charge of +5 the defect can capture a hole from the valence-band top, which frees 1.72 eV. The atoms then move, by 0.4 amu^½ Å in mass-weighted distance, and give 0.25 eV to phonons, so the emission peaks at 1.47 eV. Of that relaxation, 0.24 eV is the correction for the cell's size, mostly for the ions' polarisation beyond it. The motion and its forces are only those within the cell. They relax too little within the cell for the phonons' energy to be told from noise, but by a classical estimate the band is 0.27 eV wide at half its height at 300 K. As it came, that energy is 48 meV, for a Huang–Rhys factor of 5.3, which is only for information. The two states' parabolas cross 2.1 eV up, which is the classical barrier to capture without light. Any error in HSE06's gap passes into these energies.", "At a charge of +6 at least one starting structure didn't settle, or moved atoms too far out for this cell, and is left out. At a charge of +6 the correction for the cell's size is 4.5 eV. It takes the charge as a point, and hasn't been tested here at so high a charge, so what rests on that state is less sure than usual.", "These further numbers aren't settled. A state at a charge of +3 isn't counted, since some of the charge is in a band. If it is counted, then by HSE06's own states, at +6, +5, +4, +3 and −2, (+4/+3) lies 0.00 eV below the conduction-band bottom. The energy of so spread an electron depends on the cell. At its one k-point, the perfect crystal's lowest empty level lies 0.93 eV above the conduction-band bottom, and the electron gains up to 0.12 eV by exchange with itself.", "The charge +5 is stable by only 0.05 eV, which is within this method's error, so it may not be stable at all. HSE06 often makes so wide a gap too narrow, by a few tenths of an eV or, in the widest, by over 2 eV, so levels may lie further from one edge or both than is given, and one just inside the true gap may be missed.", "At a charge of +4, +5 and +6 it has moved so far that it is really an interstitial beside a vacancy."], "on DD-RSH-CAM": ["Our DFT code then relaxed the perfect cell and five of the defect's structures in DD-RSH-CAM, on the same lattice. The perfect cell's atoms moved by up to 0.01 Å, which gained 0.03 eV, and the defect's structures were given the same moves beforehand. The valence-band top and the gap of 3.68 eV are DD-RSH-CAM's by our DFT code for the crystal's own cell, whose atoms were relaxed likewise, but on a k-mesh and with its symmetry kept. That hardly changed the gap. DD-RSH-CAM's share of exact exchange falls from 100% at short range to 23% at long range, which is the inverse of the crystal's electronic permittivity, and is half way between at 0.3 Å.", "At a charge of +5 the relaxation missed a lower structure, that of the next charge, so its levels aren't settled.", "At each structure's end our DFT code searched for a lower electronic state, with the net spin free. The atoms were held in that search, so it can miss a state that is lower only once they have moved. For the states that count it found none more than 0.03 eV lower.", "With r²SCAN, VASP also relaxed the states that are stable or nearly so in a larger supercell, of 160 atoms whose images lie 14.4 Å apart, and corrected them likewise. That changed their energies by +0.03 eV at +6, +0.11 eV at +5 and +0.17 eV at +4. DD-RSH-CAM wasn't run in that cell, and its energies at those charges are given the same changes. Any other charge takes the change of the nearest one that was repeated.", "As the Fermi level rises through the gap, the defect's charge seems to go from +6 to +4, then +3, then +2, then +1, then 0. (+6/+4) isn't settled, and came out 2.48 eV above the valence-band top and 1.20 eV below the conduction-band bottom. It takes more than one electron at once, but there the charge +5 lies 0.05 eV higher, so near that a negative U isn't shown. (+4/+3) isn't settled: at a charge of +3, no state was found that holds its electron, but with a calculated band mass of 0.21 free-electron masses that would be bound too tightly for a hydrogen-like model. (+3/+2) isn't settled: at a charge of +3, no state was found that holds its electron, but with a calculated band mass of 0.21 free-electron masses that would be bound too tightly for a hydrogen-like model. (+2/+1) isn't settled: at a charge of +2, a further electron may well be held like the one before it, but this method can't show by how much. (+1/0) isn't settled: at a charge of +1, a further electron may well be held like the one before it, but this method can't show by how much. It isn't known whether the defect can turn negative.", "Counting from the valence-band top, the study from r²SCAN's energies, in HSE06's gap of 2.6 eV, has (+6/+4) at 1.75 eV; (+4/+3) not settled; (+3/+2) not settled; (+2/+1) not settled; (+1/0) not settled. That puts (+6/+4) 0.86 eV below HSE06's conduction-band bottom. Not all of that study's levels are settled.", "At a charge of +6, it has 4 O at 1.60 to 1.64 Å, where O had 4 In at 2.14 to 2.22 Å (of which 4 In are now 2.90 to 3.94 Å away), and lies 2.0 Å off the site, and one In atom has moved 1.6 Å away from the defect's site.", "In DD-RSH-CAM some of the charge is in a band at a charge of +3, so that state is left out.", "The defect's own relaxation in DD-RSH-CAM gained 0.19 eV at +6, 0.18 eV at +5, 0.12 eV at +4 and 0.07 eV at −2.", "The following capture's numbers are only for information, and aren't settled, since one of its two states isn't counted as stable. At a charge of +4 the defect can capture a hole from the valence-band top, which frees 2.42 eV. Its luminescence isn't settled, since with the atoms held the charge of +5 came out below its relaxed state, so these numbers are only for information. The relaxation is −0.06 eV within the cell, and 0.75 eV with the correction for its size, which would put the emission's peak at 1.67 eV. This capture is at the level (+5/+4), 2.42 eV above the valence-band top and 1.25 eV below the conduction-band bottom. That isn't among the levels above, since the state at a charge of +5 misses being stable by 0.05 eV where it comes nearest. In that state, with one unpaired electron, it has 4 O at 1.60 to 1.64 Å, where O had 4 In at 2.14 to 2.22 Å (of which 4 In are now 2.90 to 3.93 Å away), and lies 2.0 Å off the site, and one In atom has moved 1.6 Å away from the defect's site.", "At a charge of +6 at least one starting structure didn't settle, or moved atoms too far out for this cell, and is left out. At a charge of +6 the correction for the cell's size is 4.6 eV. It takes the charge as a point, and hasn't been tested here at so high a charge, so what rests on that state is less sure than usual.", "These further numbers aren't settled. A state at a charge of +3 isn't counted, since some of the charge is in a band. If it is counted, then by DD-RSH-CAM's own states, at +6, +5, +4, +3 and −2, (+4/+3) lies 0.22 eV below the conduction-band bottom. The energy of so spread an electron depends on the cell. At its one k-point, the perfect crystal's lowest empty level lies 0.96 eV above the conduction-band bottom, and the electron gains up to 0.41 eV by exchange with itself.", "In our tests on oxides of Zn, Cd or main-group metals, DD-RSH-CAM's gap was usually wider than the measured one, in nine of them by 0.7 eV on average. So this gap may be too wide, and levels may lie nearer one edge or both than is given.", "At a charge of +4 and +6 it has moved so far that it is really an interstitial beside a vacancy."]}, "run_times": ["HSE06 single point, with a search for lower states, in our DFT code, 2 runs (80 atoms): 12 to 14 s each on one H100.", "HSE06 relaxation, with a search for lower states, in our DFT code, 2 runs (80 atoms): 13 to 24 s each on one H200.", "HSE06 band edges of the host in our DFT code (40 atoms): 54 s on 16 vCPUs (AMD EPYC).", "HSE06 relaxation of the host's own cell in our DFT code (40 atoms): 105 s on 8 vCPUs (AMD EPYC).", "HSE06 band edges of the host in our DFT code (40 atoms): 225 s on 8 vCPUs (Intel Xeon).", "HSE06 relaxation, with a search for lower states, in our DFT code, 4 runs (80 atoms): 17 to 37 s each on one H100.", "DD-RSH-CAM single point, with a search for lower states, in our DFT code (80 atoms): 454 s on 8 vCPUs (AMD EPYC).", "DD-RSH-CAM relaxation, with a search for lower states, in our DFT code (80 atoms): 398 s on 8 vCPUs (AMD EPYC).", "DD-RSH-CAM band edges of the host in our DFT code (40 atoms): 102 s on 16 vCPUs (AMD EPYC).", "DD-RSH-CAM relaxation of the host's own cell in our DFT code (40 atoms): 226 s on 8 vCPUs (Intel Xeon).", "DD-RSH-CAM band edges of the host in our DFT code (40 atoms): 318 s on 8 vCPUs (AMD EPYC).", "DD-RSH-CAM relaxation, with a search for lower states, in our DFT code, 5 runs (80 atoms): 25 to 39 s each on one H100.", "DD-RSH-CAM single point, with a search for lower states, in our DFT code (80 atoms): 21 s on one H100.", "HSE06 single point of a reference in our DFT code, 2 runs (2 atoms): 10 to 11 s each on 8 vCPUs (AMD EPYC).", "r²SCAN single point, with a search for lower states, in our DFT code, 3 runs (80 atoms): 42 to 90 s each on 8 vCPUs (AMD EPYC, Intel Xeon).", "r²SCAN single point of a reference in our DFT code, 2 runs (2 atoms): 3 to 9 s each on 8 vCPUs (AMD EPYC)."]}